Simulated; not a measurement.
{"material": "amorphous B₅₄C₃₃N₁₃ at 2.160 g/cm³", "family": "covalent amorphous films", "design": {"base": "B", "second": "N", "second_percent": 13, "third": "C", "third_percent": 33, "fourth": null, "fourth_percent": 0, "packing": 71}, "nominal_atomic_percent": {"B": 54.0, "C": 33.0, "N": 13.0}, "method": "One cell of this glass, which learned potentials quenched from the melt and DFT then relaxed. One cell's values scatter about the glass's. Springs hindered gas molecules from forming while it was hot, and where there is Si they also hinder any O from bonding to C or H. The density is an input. So fast a quench leaves far more dangling bonds than a real film has, and the composition may really crystallise or unmix. VASP then calculated the cells in r²SCAN+rVV10 at one k-point, without spin. A cell counts as relaxed if no force is over 0.15 eV/Å. A learned potential proposes how the ions follow a strain or a field, and directions in which it slides are pinned. That can leave one cell's modulus a fifth too high. The moduli are Voigt's averages, an upper bound. Neighbours are counted within 0.4 Å of the sum of their covalent radii but not across four-membered rings, and their means are over the atoms other than hydrogen. The mean bond length averages each kind of bond's median, and leaves out bonds to hydrogen. The formation energy is from the elements' crystals and molecules, whose runs had their own cutoff and k-meshes, with no correction. The electrons' responses are plain r²SCAN's. The spectrum is of independent electrons on a finer mesh, with the empty bands raised by HSE06's shift. The index is at 633 nm, from ε∞ in a finite field, with that spectrum's dispersion. A defect's absorption can pull a cell's index below √ε∞.", "check_against_measurements": {"summary": "Against measurements on deposited films, at their measured densities, this method's mean error, and its root-mean-square error in a change, were: Young's modulus 15% high and 31% (9 cases, and 4 with no value); index 31% high and 76% (10 cases, and 7 with no value); dielectric constant κ 4% low and 23% (13 cases, and 1 with no value). Over amorphous materials of all sorts, they were 1% high and 2% for 50 bond lengths, and 1% high and 13% for 53 coordination numbers. The index did no better than predicting no change. No formation energy or thermal conductivity was compared.", "properties": {"Young's modulus": {"bar": "missed, with an error in a change of 31%, against a bar of 22% and 143% for predicting no change", "least_change_taken_as_resolved": "37%"}, "dielectric constant κ": {"bar": "missed, with an error in a change of 23%, against a bar of 15% and 40% for predicting no change", "least_change_taken_as_resolved": "27%"}, "mean bond length": {"bar": "missed, with an error in a change of 2.7% among films, against a bar of 2% and 22% for predicting no change", "least_change_taken_as_resolved": "4%"}, "mean coordination number": {"bar": "missed, with an error in a change of 13% (15% among films), against a bar of 10% and 69% for predicting no change", "least_change_taken_as_resolved": "17%"}}, "failed": {"refractive index": "an error in a change of 76%, against a bar of 3.5% and 18% for predicting no change"}}, "atoms_in_the_cell": {"B": 53, "C": 32, "N": 13}, "density_g_per_cm3": 2.16, "youngs_modulus_gpa": 232.388, "mean_coordination": 3.408, "mean_bond_length_angstrom": 1.574, "formation_energy_ev_per_atom": 0.02, "pressure_gpa": -3.006, "bulk_modulus_gpa": 161.98, "shear_modulus_gpa": 92.152, "failures": [], "structure_from_the_learned_potential": {"cubic_cell_side_angstrom": 9.568, "positions_angstrom": {"B": [[8.534, 1.544, 8.894], [5.249, 0.793, 9.005], [6.025, 0.694, 5.451], [6.684, 8.195, 4.494], [3.743, 1.405, 1.588], [3.837, 0.218, 6.947], [4.444, 3.136, 9.431], [8.619, 7.651, 3.268], [9.262, 5.218, 8.72], [1.216, 7.712, 6.897], [4.698, 5.175, 7.653], [5.554, 7.871, 0.605], [4.375, 8.722, 5.494], [6.451, 1.349, 7.866], [1.039, 4.295, 2.745], [5.687, 0.722, 2.888], [3.543, 3.679, 3.553], [7.797, 9.102, 6.732], [6.639, 5.291, 6.042], [1.798, 2.319, 0.116], [3.237, 8.825, 9.251], [1.354, 7.567, 1.901], [0.407, 0.128, 2.075], [0.842, 2.965, 7.597], [2.964, 8.152, 6.354], [7.678, 5.973, 0.069], [2.351, 4.638, 8.416], [6.977, 3.695, 8.738], [8.128, 0.301, 3.68], [1.307, 0.799, 6.586], [7.447, 1.071, 1.337], [1.552, 8.927, 9.339], [2.954, 9.063, 2.782], [6.738, 6.037, 2.932], [8.876, 2.46, 2.898], [5.264, 5.266, 3.373], [4.755, 6.533, 5.226], [1.15, 5.299, 6.405], [8.682, 9.156, 8.164], [0.614, 0.566, 8.045], [2.047, 2.98, 5.359], [2.708, 3.579, 1.26], [3.769, 1.244, 4.282], [3.95, 6.39, 9.427], [0.933, 9.142, 4.512], [6.208, 3.057, 2.747], [8.694, 6.662, 5.786], [7.926, 4.199, 4.513], [8.02, 4.938, 2.73], [3.168, 6.129, 2.771], [1.724, 1.86, 2.978], [9.343, 7.956, 9.417], [7.712, 9.52, 9.508]], "C": [[7.973, 5.226, 5.497], [0.843, 4.553, 7.784], [2.718, 7.052, 7.3], [3.168, 4.798, 4.602], [6.253, 6.449, 0.435], [2.958, 7.553, 2.0], [2.345, 2.03, 1.526], [3.246, 5.943, 8.082], [0.591, 8.538, 8.187], [8.032, 8.116, 5.528], [6.133, 1.837, 1.7], [2.879, 3.437, 9.228], [0.491, 1.982, 8.837], [8.975, 8.767, 4.424], [5.306, 5.607, 6.369], [9.498, 5.409, 2.682], [1.665, 9.022, 5.88], [7.686, 3.43, 3.245], [8.668, 0.954, 2.327], [4.931, 1.885, 0.709], [0.179, 6.778, 2.609], [4.148, 0.54, 2.876], [2.137, 4.508, 5.453], [1.527, 0.158, 3.159], [4.461, 0.762, 5.617], [3.902, 7.767, 0.644], [5.435, 4.253, 8.846], [6.278, 9.186, 0.143], [3.894, 5.935, 4.125], [5.259, 5.534, 0.065], [6.638, 0.334, 4.053], [2.584, 4.605, 2.409]], "N": [[0.468, 6.591, 6.198], [7.969, 4.63, 9.121], [5.323, 7.854, 5.022], [8.976, 6.554, 9.365], [4.036, 0.101, 8.325], [6.803, 0.555, 6.667], [1.369, 2.241, 6.382], [7.391, 2.341, 8.327], [7.226, 7.326, 3.334], [0.637, 2.923, 3.06], [2.82, 2.371, 4.164], [5.058, 3.851, 3.214], [0.655, 8.642, 1.0]]}}, "structure_relaxed_by_dft": {"cubic_cell_side_angstrom": 9.568, "positions_angstrom": {"B": [[8.691, 1.674, 8.621], [5.091, 0.626, 9.464], [6.07, 0.651, 5.313], [6.649, 8.158, 4.51], [3.678, 1.46, 1.672], [4.694, 0.967, 7.313], [4.424, 3.158, 9.465], [8.581, 7.604, 3.244], [9.313, 5.156, 8.693], [1.052, 7.866, 6.74], [4.721, 5.163, 7.688], [5.565, 7.818, 0.732], [4.39, 8.756, 5.606], [6.404, 1.506, 7.53], [0.985, 4.285, 2.722], [5.608, 0.685, 2.924], [3.492, 3.659, 3.557], [7.852, 9.139, 6.643], [6.653, 5.246, 6.028], [1.848, 2.395, 0.13], [3.276, 8.579, 8.901], [1.354, 7.537, 1.86], [0.348, 0.098, 1.983], [0.893, 2.989, 7.571], [2.843, 8.213, 6.374], [7.726, 5.95, 0.032], [2.4, 4.724, 8.38], [6.994, 3.653, 8.772], [8.098, 0.233, 3.565], [1.287, 0.826, 6.573], [7.156, 0.868, 1.478], [1.593, 8.866, 9.275], [2.885, 9.062, 2.757], [6.676, 6.026, 2.934], [8.811, 2.427, 2.859], [5.202, 5.285, 3.386], [4.755, 6.495, 5.246], [1.17, 5.295, 6.424], [8.682, 9.211, 8.134], [0.631, 0.575, 8.065], [2.032, 2.994, 5.362], [2.693, 3.611, 1.277], [3.746, 1.251, 4.362], [4.022, 6.286, 0.0], [0.887, 9.143, 4.408], [6.154, 3.072, 2.8], [8.73, 6.646, 5.774], [7.915, 4.173, 4.54], [7.97, 4.929, 2.79], [3.105, 6.168, 2.767], [1.675, 1.857, 2.987], [9.472, 7.856, 9.357], [7.524, 9.119, 9.216]], "C": [[8.011, 5.226, 5.501], [0.889, 4.55, 7.785], [2.997, 7.379, 7.622], [3.102, 4.764, 4.561], [6.312, 6.442, 0.44], [2.929, 7.578, 1.993], [2.309, 2.076, 1.559], [3.311, 6.014, 8.193], [0.576, 8.519, 8.112], [8.032, 8.086, 5.501], [6.039, 1.869, 1.803], [2.905, 3.511, 9.243], [0.569, 2.045, 8.829], [8.956, 8.742, 4.349], [5.319, 5.54, 6.381], [9.462, 5.396, 2.674], [1.615, 9.025, 5.805], [7.634, 3.392, 3.279], [8.584, 0.922, 2.188], [4.884, 1.886, 0.776], [0.159, 6.756, 2.573], [4.077, 0.524, 2.933], [2.1, 4.51, 5.464], [1.454, 0.167, 3.079], [4.526, 0.766, 5.669], [3.924, 7.685, 0.676], [5.474, 4.215, 8.902], [6.338, 9.268, 0.445], [3.837, 5.946, 4.155], [5.336, 5.476, 0.138], [6.624, 0.238, 3.961], [2.508, 4.65, 2.378]], "N": [[0.51, 6.602, 6.204], [8.006, 4.589, 9.112], [5.287, 7.838, 5.105], [9.052, 6.492, 9.323], [4.177, 0.201, 8.409], [6.947, 0.676, 6.474], [1.356, 2.243, 6.376], [7.377, 2.26, 8.357], [7.171, 7.31, 3.316], [0.571, 2.909, 3.06], [2.772, 2.357, 4.175], [5.003, 3.871, 3.228], [0.672, 8.583, 0.924]]}}, "run_times": ["melt and quenches on learned NEPs in LAMMPS, and an anneal on PET-MAD-S 1.6, 6 runs (98 to 102 atoms): 5,189 to 7,275 s each on 4 vCPUs (AMD EPYC).", "r²SCAN+rVV10 relaxation in VASP, 6 runs (98 to 102 atoms): 619 to 1,039 s each on 16 vCPUs (AMD EPYC, Intel Xeon).", "r²SCAN response to a field in VASP, 4 runs (98 to 102 atoms): 762 to 1,262 s each on 16 vCPUs (AMD EPYC).", "r²SCAN+rVV10 force constants in VASP, with no result: 357 s on 16 vCPUs (AMD EPYC).", "r²SCAN+rVV10 elastic constants in VASP, 6 runs (98 to 102 atoms): 621 to 1,279 s each on 16 vCPUs (AMD EPYC, Intel Xeon).", "HSE06 levels in VASP, 4 runs (98 to 102 atoms): 56 to 81 s each on 16 vCPUs (AMD EPYC, Intel Xeon).", "r²SCAN optical spectrum in VASP, 4 runs (98 to 102 atoms): 199 to 466 s each on 16 vCPUs (AMD EPYC, Intel Xeon).", "r²SCAN+rVV10 force constants in VASP, 3 runs (98 to 102 atoms): 396 to 712 s each on 16 vCPUs (AMD EPYC, Intel Xeon)."]}